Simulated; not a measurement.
{"formula": "CaHCl", "space_group": "P4/nmm", "property": "phonon spectrum", "method": {"name": "harmonic phonons by finite displacements in r²SCAN", "program": "The DFT code for the forces and phonopy 4.13 for the interpolation, with our own scripts for the force constants and sums", "known_error": "In our tests of r²SCAN on insulators without moments, the highest optical frequency at Γ, without any longitudinal shift, was typically 1.3% from the measured one (91 crystals) and the entropy at 298 K 1.2% (62), with nine in ten within about 6 and 4%, but one soft polar mode was 30% too low."}, "notes": ["The force constants are from frozen waves at 12 distinct wavevectors, on a superlattice that is at least 13 Å across.", "The LO–TO splitting is from Born charges and ε∞ found by perturbation theory with r²SCAN.", "The optical frequencies at Γ are without the shift of the longitudinal modes.", "The sums over the modes are given whether or not the crystal survives to each temperature, and leave out anharmonicity and thermal expansion.", "An instability between the calculated wavevectors could be missed, as could a weak one to a uniform strain.", "The Debye temperature is that of a Debye spectrum with the same mean frequency, and can lie far from the usual one, which rests on the sound waves.", "The dispersion's lines are in the reciprocal axes of the conventional cell, and run from Γ up to the wave that doubles the primitive cell. A point with * is interpolated, which is least sure for the lowest branches, and can make a real mode imaginary. At ζ = 0 the longitudinal modes have their shift for that direction.", "The remaining notes are on the crystal's structure and ground state.", "The gap in r²SCAN is typically 20 to 30% too narrow, by our tests."], "values": {"has_imaginary_modes": false, "highest_frequency_cm-1": 1155, "optical_frequencies_at_gamma_cm-1": [139, 139, 142, 157, 169, 169, 201, 201, 249, 817, 817, 937, 989, 989, 1048], "highest_longitudinal_frequency_at_gamma_cm-1": 1155, "frequencies_at_zone_boundary_cm-1": {"Z": [77, 77, 77, 98, 98, 125, 188, 188, 194, 194, 227, 259, 817, 817, 937, 989, 989, 1155], "X": [109, 109, 145, 145, 159, 159, 161, 161, 192, 192, 255, 255, 911, 911, 957, 957, 991, 991], "R": [113, 113, 131, 131, 149, 149, 155, 155, 209, 209, 260, 260, 911, 911, 957, 957, 987, 987], "M": [130, 130, 138, 138, 166, 166, 191, 191, 201, 201, 234, 234, 804, 804, 936, 936, 1069, 1069], "A": [146, 146, 152, 152, 159, 159, 178, 178, 205, 205, 234, 234, 803, 803, 937, 937, 1062, 1062]}, "dispersion_cm-1": {"(ζ, 0, 0)": {"ζ = 0": [0, 0, 0, 139, 139, 142, 157, 169, 201, 201, 227, 249, 817, 937, 971, 989, 989, 1048], "ζ = 1/8*": [41, 41, 67, 126, 141, 151, 165, 169, 198, 205, 232, 243, 825, 937, 973, 984, 988, 1040], "ζ = 1/4": [80, 81, 118, 120, 140, 146, 167, 187, 190, 218, 221, 246, 846, 939, 968, 977, 982, 1022], "ζ = 3/8*": [105, 115, 119, 128, 152, 164, 168, 169, 194, 198, 240, 255, 877, 943, 945, 971, 983, 1003], "ζ = 1/2": [109, 109, 145, 145, 159, 159, 161, 161, 192, 192, 255, 255, 911, 911, 957, 957, 991, 991]}, "(ζ, ζ, 0)": {"ζ = 0": [0, 0, 0, 139, 139, 142, 157, 169, 201, 201, 227, 249, 817, 937, 971, 989, 989, 1048], "ζ = 1/8*": [57, 57, 92, 120, 146, 152, 170, 171, 199, 205, 232, 240, 815, 937, 969, 988, 994, 1034], "ζ = 1/4": [100, 104, 122, 129, 162, 176, 176, 178, 201, 204, 214, 240, 810, 911, 937, 979, 1023, 1033], "ζ = 3/8*": [115, 126, 131, 149, 160, 173, 185, 196, 199, 203, 228, 232, 806, 839, 937, 949, 1056, 1057], "ζ = 1/2": [130, 130, 138, 138, 166, 166, 191, 191, 201, 201, 234, 234, 804, 804, 936, 936, 1069, 1069]}, "(0, 0, ζ)": {"ζ = 0": [0, 0, 0, 139, 139, 157, 169, 169, 201, 201, 229, 249, 817, 817, 937, 989, 989, 1155], "ζ = 1/8*": [23, 23, 25, 134, 134, 154, 172, 172, 201, 201, 229, 251, 817, 817, 937, 989, 989, 1155], "ζ = 1/4*": [44, 44, 48, 122, 122, 144, 179, 179, 199, 199, 228, 255, 817, 817, 937, 989, 989, 1155], "ζ = 3/8*": [64, 64, 68, 108, 108, 132, 185, 185, 197, 197, 227, 258, 817, 817, 937, 989, 989, 1155], "ζ = 1/2": [77, 77, 77, 98, 98, 125, 188, 188, 194, 194, 227, 259, 817, 817, 937, 989, 989, 1155]}}, "density_of_states": {"bin_width_cm-1": 100, "percent_of_modes": [5, 45, 17, 0, 0, 0, 0, 0, 8, 17, 8, 0]}, "mean_frequency_cm-1": 427, "mean_frequency_by_element_cm-1": {"Ca": 178, "H": 944, "Cl": 161}, "debye_temperature_of_the_mean_frequency_K": 820, "widest_gap_cm-1": 537, "branch_groups": [{"branches": 12, "range_cm-1": [0, 266], "kinetic_energy_percent": {"Cl": 50, "Ca": 50}}, {"branches": 6, "range_cm-1": [803, 1155], "kinetic_energy_percent": {"H": 99}}], "zero_point_energy_meV_per_atom": 79.5, "vibrational_free_energy_meV_per_atom": {"50 K": 79, "100 K": 77, "200 K": 66, "298 K": 46, "600 K": -46, "1000 K": -221}, "vibrational_entropy_J_per_K_mol_atoms": {"50 K": 1.5, "100 K": 6.5, "200 K": 15.5, "298 K": 22.0, "600 K": 35.9, "1000 K": 47.6}, "isochoric_heat_capacity_J_per_K_mol_atoms": {"50 K": 4.0, "100 K": 10.5, "200 K": 15.1, "298 K": 17.6, "600 K": 21.9, "1000 K": 23.7}, "isochoric_specific_heat_at_298_K_J_per_g_K": 0.688, "mean_on_site_force_constant_N_per_m": {"Ca": 88, "H": 53, "Cl": 60}, "rms_displacement_along_one_axis_at_298_K_Å": {"Ca": 0.1, "H": 0.151, "Cl": 0.108}, "rms_displacement_along_one_axis_at_0_K_Å": {"Ca": 0.052, "H": 0.136, "Cl": 0.057}, "rms_displacement_by_axis_at_298_K_Å": {"Ca": {"c": 0.119, "perpendicular to c": 0.09}, "H": {"c": 0.156, "perpendicular to c": 0.148}, "Cl": {"c": 0.115, "perpendicular to c": 0.104}}}, "structure": {"origin_choice": 2, "cell": {"a": 3.806, "c": 6.914}, "sites": [["Ca", "2c", 0.25, 0.25, 0.1914], ["H", "2a", 0.75, 0.25, 0], ["Cl", "2c", 0.25, 0.25, 0.6532]], "relaxed_in": "r²SCAN", "starting_structure": "a calculated one from the Materials Project"}, "ground_state": {"method": "r²SCAN", "program": "dft", "energy_above_hull_meV_per_atom": 0, "magnetic_order": "none"}, "notes_on_the_results": {"notes": ["The zone's boundary is listed only where a wave doubles the cell. The softest mode there has 75% of its kinetic energy on Ca and 23% on Cl, and moves the atoms mostly perpendicular to c."]}, "run_times": {"this_property": ["r²SCAN single point, 20 runs: from 7 s (6 atoms, 128 k-points) to 19 s (12 atoms, 64 k-points) on 4 vCPUs (AMD EPYC), summing to 4.1 min.", "r²SCAN single point, 18 runs (24 atoms, 32 k-points): 8 to 12 s each on 16 vCPUs (AMD EPYC), summing to 2.9 min.", "r²SCAN DFPT permittivity and Born charges with their ground state (6 atoms, 100 k-points, further k-points of its own for the field's response): 9 s on 4 vCPUs (AMD EPYC).", "phonopy, phonon spectrum and thermal properties from given force constants (6 atoms): 1 s on 4 vCPUs (Intel Xeon).", "phonopy, phonon density of states from given force constants (6 atoms): 1 s on 4 vCPUs (Intel Xeon).", "phonopy, phonon dispersion from given force constants (6 atoms): 1 s on 4 vCPUs (Intel Xeon).", "Together these used 63 vCPU-minutes."]}}